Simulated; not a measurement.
{"formula": "GeO2", "space_group": "R32", "property": "relaxed structure and formation energy", "method": {"name": "r²SCAN", "program": "dft", "known_error": "On oxides and halides in our tests, it missed measured formation enthalpies by 0.07 eV per atom and volumes by 1% on average. Its competing phases and elements may have used any of our builds. Put on one zero, their energies agreed within 0.13 meV per atom in nine of ten, but about one magnetic run in fifty ended in another state."}, "notes": ["A learned potential took the relaxation's first steps, and DFT finished it. No distortion of lower symmetry was looked for, except any that an order of spins or orbitals brings, so the crystal may be unstable against one.", "The hull is built from a list of measured and predicted phases of these elements, in the same method. Most of those were relaxed by a learned potential and then loosely by DFT, which in a few left the potential's cell as it was.", "A label such as O1 counts that element's sites, in the structure's order.", "The formation energy is relative to diamond Ge and O₂ molecules.", "The gap in r²SCAN is typically 20 to 30% too narrow, by our tests."], "values": {"formation_energy_eV_per_atom": -1.7, "energy_above_hull_meV_per_atom": 118, "cohesive_energy_eV_per_atom": 4.89, "band_gap_eV": 4.17, "gap_is_direct": true, "least_direct_gap_eV": 4.17, "density_g_per_cm3": 3.07, "volume_Å3_per_atom": 18.84, "magnetic_order": "none", "dimensions_of_bonding": 3, "is_polar": false, "nearest_neighbours_Å": {"Ge–O": 1.73}, "neighbours": {"Ge": "4 O (2 at 1.73 and 2 at 1.75 Å) [GeO₄ tetrahedron]", "O1": "2 Ge at 1.75 Å (129° apart)", "O2": "2 Ge at 1.73 Å (140° apart)"}, "shortest_distances_of_other_pairs_Å": {"Ge–Ge": 3.15}, "lowest_mixture_of_other_formulas": [{"formula": "Ge7O16", "space_group": "P-43m", "share_of_atoms": 0.697, "formation_energy_eV_per_atom": -1.255, "structure_is_from": "the Materials Project"}, {"formula": "Ge2O3", "space_group": "R-3", "share_of_atoms": 0.303, "formation_energy_eV_per_atom": -1.557, "structure_is_from": "OQMD"}], "energy_above_that_mixture_meV_per_atom": -354}, "measured": ["Measured on GeO2 (rutile, P42/mnm): band gap 4.68 eV (10 K, optical absorption).", "Measured on GeO2 (rutile, P42/mnm): band gap 4.68 eV.", "Measured on GeO2 (rutile, P42/mnm): cohesive energy 340.9 kcal/mol.", "Measured on GeO2 (rutile, P42/mnm): cohesive energy 340.9 kcal/mol, or 4.928 eV per atom.", "Measured on GeO2 (tetragonal, P42/mnm): cohesive energy 4.9919 eV per atom (0 K).", "Measured on GeO2 (rutile, P42/mnm): density 6.26 g/cm³ (X-ray).", "Measured on GeO2 (phase not stated): density 4.25 g/cm³.", "Measured on GeO2 (phase not stated): formation enthalpy -580 kJ/mol, or -2.004 eV/atom (298 K).", "Measured on GeO2 (phase not stated): formation enthalpy -538 kJ/mol (298 K).", "Measured on GeO2 (rutile, P42/mnm): optical gap 5.35 eV (direct-allowed transition).", "Measured on GeO2 (P42/mnm): volume 9.26 Å³/atom (diffraction).", "Measured on GeO2 (P42/mnm): volume 9.21 Å³/atom (diffraction)."], "structure": {"cell": {"a": 8.405, "c": 8.317}, "sites": [["Ge", "9d", 0.2163, 0, 0], ["O", "9d", 0.8017, 0, 0], ["O", "9e", 0.3212, 0, 0.5]], "relaxed_in": "r²SCAN", "before_relaxation": {"source": "a calculated one from the Alexandria database", "space_group": "R32", "cell": {"a": 8.481, "c": 8.374}, "sites": [["Ge", "9d", 0.2161, 0, 0], ["O", "9d", 0.8, 0, 0], ["O", "9e", 0.319, 0, 0.5]]}}, "notes_on_the_results": {"notes": ["Through its 4 O, Ge shares corners with 4 Ge (Ge–O–Ge 129 to 140°).", "The crystal lies 118 meV per atom above another structure of this formula, one from the Materials Project in space group P4_2/mnm. That structure has a formation energy of −1.818 eV per atom and 9.3 Å³ per atom, and is listed with 6 atoms in its primitive cell. On its own mesh of k-points, that structure's gap is 2.5 eV in r²SCAN.", "No moments survive from a start with parallel spins.", "The band gap is direct, at Γ."]}, "run_times": {"relaxation_and_ground_state": ["The learned potential PET-MAD, first guess at the structure, which DFT may not use (9 atoms): 13 s on 4 vCPUs (AMD EPYC).", "r²SCAN single point, 2 runs (9 atoms): 8 s (54 k-points, spin-polarised) and 11 s (250 k-points) on 4 vCPUs (AMD EPYC).", "r²SCAN relaxation (9 atoms, 54 k-points, 4 steps): 9 s on 4 vCPUs (AMD EPYC).", "r²SCAN single point with band energies, 2 runs (9 atoms, 54 k-points): 7 s (bands at 3 k-points) and 13 s (bands at 51 k-points) on 4 vCPUs (AMD EPYC).", "Together these used 4.1 vCPU-minutes."]}}